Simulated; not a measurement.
{"formula": "ZnO", "space_group": "P6_3mc", "property": "the optical frequencies, with the atoms that move in each", "method": {"name": "lattice dynamics at Γ, starting from the crystal as relaxed in r²SCAN+D4", "program": "our DFT code", "run_in": "r²SCAN+D4", "as_run": ["Our DFT code calculated the vibrations at Γ from displacements in r²SCAN+D4, for the relaxed crystal."], "in_general": "The harmonic frequencies at the zone centre of the primitive cell are calculated in the ground state's own method and magnetic order, for a metal or an insulator. They leave out the longitudinal shift, anharmonicity and the rest of the zone, so they can't show that a crystal is stable. Against 15 or more crystals' measurements, r²SCAN's and HSE06's highest frequency was typically 2 or 3% off, more if soft. Our DFT code gives the force constants, or VASP the forces on displaced atoms, from which our own scripts take them. The scripts impose the crystal's symmetry and the acoustic sum rule, and find the modes."}, "notes": ["Our DFT code calculated the vibrations at Γ from displacements in r²SCAN+D4, for the relaxed crystal."], "values": {"lowest_optical_vibration_at_Γ_in_cm⁻¹": 91, "highest_vibration_at_Γ_without_the_longitudinal_shift_in_cm⁻¹": 550}, "structure": {"cell": {"a": 3.227, "c": 5.193}, "sites": [["Zn", "2b", "1/3", "2/3", 0], ["O", "2b", "1/3", "2/3", 0.38]], "relaxed_in": "r²SCAN+D4", "starting_structure": "a measured one from the Crystallography Open Database"}, "notes_on_the_results": {"notes": ["Optical vibrations at Γ in cm⁻¹, each with the element that has the largest share of its kinetic energy: 91 (×2, 85% Zn), 261 (98% Zn), 381 (80% O), 405 (×2, 80% O), 437 (×2, 85% O), 550 (98% O). In a polar crystal these are the transverse frequencies.", "Each element's frequency in cm⁻¹, if one of its atoms moved in every primitive cell, all in step, with the other atoms held, as a root mean square over sites and directions: Zn 198 and O 410. That leaves out the forces between an atom and its own copies, the nearest 3.2 Å away, so an atom that moved alone could be far faster. The root mean square of all the frequencies at Γ, with the three acoustic ones as zero, is 322 cm⁻¹."]}, "run_times": {"this_calculation": ["Our DFT code, r²SCAN+D4 finite-difference Γ-point phonons with their ground state (4 atoms, 600 k-points): 70 s on 4 vCPUs (Intel Xeon)."]}}